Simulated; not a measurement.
{"formula": "ScAm2TaO7", "space_group": "Imma", "property": "orbital make-up of the electronic states", "method": {"name": "r²SCAN, with Löwdin's projections of the states", "program": "our DFT code", "known_error": "In our tests on 61 crystals, our DFT code and VASP agreed within 0.05 eV on a centre and 1 point on a share nine times in ten, but another choice of orbitals often changes a share by 10 to 60% of itself, and typically moves a centre by 0.1 eV, or by 0.3 for an early metal's d and 0.7 for a metal's p."}, "notes": ["Our DFT code projects the states on free atoms' orbitals, made orthogonal by Löwdin's method, and our own script averages over energy, so counts and shares are approximate.", "A shell's centre is the mean energy of the middle 80% of its filled states, over all its element's atoms, and its marks are the means around their 10% and 90% points. Its count includes its share of the bonds, so a formally empty shell has one too.", "What a shell has below the lowest energy that is counted, as in the 2s bands of N, O and F, is left out, so its count can be short.", "Energies are from the valence-band top, and states are counted down to −12 eV. A shell may have gaps between its marks, so its centre is a mean and needn't be a level. Weight in a distant band can pull a mark far out, and the centre too.", "In reality the 5f states of Am are much changed by spin–orbit coupling and by correlation, which are left out, so their figures are only a rough guide.", "The shares of the highest filled and the lowest empty state are means over any states that are degenerate with them. Those within 0.3 eV can differ, since a flatter band nearby can outweigh that state.", "The rest of the states lies in shells that aren't named, such as most elements' outer s, or in no orbital, as between the atoms. Most metals' empty p shells aren't projected on, so their neighbours' counts and shares take in part of that weight.", "The d shells of Sc and Am are wide enough to take in part of the neighbours' states, so their weight in the filled states can be too high.", "These states are calculated without spin–orbit coupling, which would split Ta 5d.", "The remaining notes are on the crystal's structure and ground state.", "Nearly all the compounds of Am from which the hull is built are copies of like elements' compounds, so a missing competing phase is likelier than usual.", "A partly filled 5f shell has several states in r²SCAN, and a calculation can end in one that is up to 0.1 eV per atom above the lowest, with another gap and another ranking of the magnetic orders. In our tests against measurement, r²SCAN bound trivalent americium too weakly, by about 0.8 eV for each Am atom, and tetravalent by 0.4. So it can make americium divalent where it really isn't.", "The ground state's moments on americium are the spins alone, without the orbital moments that spin–orbit coupling brings. In trivalent americium, the usual kind, the orbital moment cancels the spin, so americium may really have no moment.", "r²SCAN puts the filled 5f levels of americium too high and the empty ones too low, so the real gap may be much wider than r²SCAN's, as it was by 1.5 to 2 eV in our tests of three dioxides.", "The ground state's two gaps alone don't show whether spin–orbit coupling has inverted the bands.", "r²SCAN can choose the wrong magnetic order, or give one to a crystal that really has none."], "values": {"filled_shells": {"Sc 3d": {"electrons_per_atom": 1.1, "centre_eV": -4.52, "lower_mark_eV": -6.2, "upper_mark_eV": -3.0}, "Am 6d": {"electrons_per_atom": 1.1, "centre_eV": -5.06, "lower_mark_eV": -6.4, "upper_mark_eV": -3.1}, "Am 5f": {"electrons_per_atom": 6.3, "centre_eV": -1.09, "lower_mark_eV": -2.8, "upper_mark_eV": -0.5}, "Ta 5d": {"electrons_per_atom": 2.3, "centre_eV": -6.1, "lower_mark_eV": -7.2, "upper_mark_eV": -4.3}, "O 2p": {"electrons_per_atom": 4.9, "centre_eV": -4.44, "lower_mark_eV": -6.4, "upper_mark_eV": -2.9}}, "shares_within_0.3_eV_of_the_valence_band_top_percent": {"Am 5f": 80, "O 2p": 15, "Am 6d": 2, "the rest": 2}, "shares_within_0.3_eV_of_the_conduction_band_bottom_percent": {"Am 5f": 83, "O 2p": 11, "Am 6d": 2, "the rest": 3}, "shares_of_the_highest_filled_state_percent": {"Am 5f": 74, "O 2p": 24, "the rest": 2}, "shares_of_the_lowest_empty_state_percent": {"Am 5f": 85, "O 2p": 9, "Am 6d": 3, "the rest": 3}, "other_spins_edge_below_the_valence_band_top_eV": 2.17, "other_spins_edge_above_the_conduction_band_bottom_eV": 1.61, "top_and_bottom_have_opposite_spins": false}, "structure": {"cell": {"a": 7.368, "b": 7.509, "c": 10.513}, "sites": [["Sc", "4c", 0.25, 0.25, 0.25], ["Am", "4a", 0, 0, 0], ["Am", "4d", 0.25, 0.25, 0.75], ["Ta", "4b", 0, 0, 0.5], ["O", "4e", 0, 0.25, 0.1521], ["O", "4e", 0, 0.25, 0.5648], ["O", "4e", 0, 0.25, 0.8712], ["O", "16j", 0.1976, 0.0351, 0.3753]], "relaxed_in": "r²SCAN", "starting_structure": "a guess, made by putting other elements into another crystal's structure, with its cell estimated from like compounds, by learned potentials and a fit to DFT's volumes"}, "ground_state": {"method": "r²SCAN", "program": "our DFT code", "energy_above_hull_meV_per_atom": 0, "magnetic_order": "ferromagnetic"}, "run_times": {"this_property": ["Our DFT code, r²SCAN single point with density of states (22 atoms, 5×5×5 k-mesh, 9×9×9 k-mesh for the density of states, spin-polarised): 2.7 min on 16 vCPUs (Intel Xeon)."]}}